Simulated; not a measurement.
{"what": "The passage of one Cr atom through monolayer h-BN with a six-atom hole (one ring).", "series": ["Metals through monolayer h-BN with a six-atom hole (one ring) (the metal changes)", "Cr through openings in monolayer h-BN (the opening changes)", "Cr through sheets with a six-atom hole (one ring) (the sheet changes)"], "method": "Plane-wave PAW DFT in our DFT code, with a smooth cutoff about 510 eV, Gaussian smearing of 0.01 eV, a dipole correction and a search for lower electronic states at each minimum and top. Structures, and every value that names no other method, are from r²SCAN+rVV10 on Γ alone, at its own lattice constant. The values of HSE06+rVV10, rev-vdW-DF2, RPBE are single points at those structures, and not their own minima or saddles. HSE06's rVV10 has our DFT code's own fitted damping. RPBE has no dispersion. The periodic cell is neutral, with one guest, and the sheet free-standing, with no substrate, metal film or field. Energies are static, with no zero-point or thermal terms, and with collinear spin and no spin–orbit coupling.", "search": "The learned potential PET-MAD-S 1.6 proposed the structures: it dropped the atom on up to ten spots of each face (or of one, where they're alike) and put it at 16 random places in the sheet, all within 3.5 Å of the defect's middle. The minima and tops given here were then relaxed in r²SCAN+rVV10, with every atom free and the cell fixed, the tops by a climbing elastic band. The atom was also dropped into the widest channel in r²SCAN+rVV10 itself. The path is the lowest over all those hops, which may be joined through copies by symmetry. Hops that looked far lower than the highest weren't climbed. No path was tried on which the atom stays behind in place of one of the sheet's, so a lower route may exist.", "lab_check": "The barriers are unchecked, as we found no measured one for a metal's passage through a known opening. Against related measurements, mostly on supported sheets or bulk crystals, r²SCAN+rVV10 missed two of our marks. Taking a top under the free atom's energy plus 0.3 eV as passable, it gave 4 of 5 reported outcomes (3 of them inferred with DFT's help), but not the only one that was blocked, Au at bilayer silica. For K on graphene it gave a binding 46% (0.46 eV) stronger, and a height just over 7% lower, than those on graphite, against marks of 25% and 7%. It met our marks on 6 bond lengths in graphene's holes (1.2% off on average; 4 are EXAFS fits of N-doped carbon powders) and on adatoms' sites and magnetism (5 of 6 right, but not Co's site).", "known_errors": "The search can miss a lower path or minimum. A second one, with other random starts and twice the effort, moved 5 of 58 random cases' barriers by over 0.1 eV: one down by 0.4 eV (53%), and four up by 8 to 14%. Another learned potential led DFT to a barrier over 0.1 eV lower in 2 of 27 (by 4 to 5%), and to such a deeper minimum in 1 of 28 (by 7% of its binding). Cells about twice as large moved 10 barriers by 0.05 eV on average (1.5% of their mean, but 45% of the smallest), and their binding energies by up to 7%, though the cases that depend most on the k-mesh weren't among them. In 4 cases VASP, on the same structures, differed by up to 0.02 eV in the barrier (at most 8%) and up to 0.13 eV in the binding energy (29% of that one).", "definitions": "A minimum counts if the guest has pulled none of the sheet's atoms from its place and lies within 4.3 Å of the defect's axis, or else only where no other was found. A landing is the lowest such one that an atom dropped from that side relaxed into, which can lie within the sheet, or at which the proposed paths stopped at over 0.5 Å from the middle on that side, if the way from there has the same top. A barrier is the path's top over that landing, so it leaves out the energy to get away again afterwards. The binding energy is the free atom's and the empty sheet's, less that of the deepest minimum that counts, which needn't lie on the path. A height is over the sheet's middle plane, as that lies about the atom. The solid metal is antiferromagnetic bcc Cr.", "empty_sheet": {"cell": "B33N33", "unstrained_lattice_constant_A": 2.499, "faces_are_alike": true, "widest_straight_channel_radius_to_the_nuclei_A": 2.84, "buckling_A": 0.01, "cell_moment_muB": {"r²SCAN+rVV10": 0.0, "HSE06+rVV10": 0.0, "rev-vdW-DF2": 0.0, "RPBE": 0.0}, "highest_filled_and_lowest_empty_level_from_the_upper_vacuum_eV": {"r²SCAN+rVV10": [-5.41, -2.42], "HSE06+rVV10": [-6.14, -2.23]}, "about": "This is the lowest form that was found from starts near the plain cut. One whose atoms have hopped to other sites could be lower.", "largest_move_as_the_opening_relaxed_A": 0.33}, "free_atom_moment_muB": {"r²SCAN+rVV10": 6.0, "HSE06+rVV10": 6.0, "rev-vdW-DF2": 6.0, "RPBE": 6.0}, "outcome": "From above the atom relaxes as far as it does from below, so no barrier was found on the way in. What holds it back is the depth of its minimum. In r²SCAN+rVV10 the opening holds the atom 4.4 eV more tightly than the perfect sheet does, so getting away costs more than passing.", "energies": {"barrier_from_above_eV": {"r²SCAN+rVV10": 0.0}, "binding_energy_eV": {"r²SCAN+rVV10": 4.61, "HSE06+rVV10": 4.39, "rev-vdW-DF2": 4.6, "RPBE": 4.15}, "deepest_minimum_over_the_solid_metal_eV": {"r²SCAN+rVV10": -0.87}, "deepest_minimum_over_an_adatom_on_the_perfect_sheet_eV": {"r²SCAN+rVV10": -4.36, "HSE06+rVV10": -4.2, "rev-vdW-DF2": -4.35, "RPBE": -4.28}}, "agreement": {"binding_energy": "The 4 functionals span 0.46 eV (10% of r²SCAN+rVV10's value), and agree on the sign."}, "landing_from_above": {"height_A": 0.01, "nearest_neighbours_A": {"N": [1.97]}, "guest_hirshfeld_moment_muB": 4.51, "guest_bader_charge_e": 1.0, "largest_move_of_a_sheet_atom_A": 0.24, "cell_moment_muB": {"r²SCAN+rVV10": 4.0, "HSE06+rVV10": 4.0, "rev-vdW-DF2": 4.0, "RPBE": 4.0}, "highest_filled_and_lowest_empty_level_from_the_upper_vacuum_eV": {"r²SCAN+rVV10": [-5.14, -3.62], "HSE06+rVV10": [-5.81, -3.39]}}, "structures": {"about": "Cartesian positions in Å, from r²SCAN+rVV10, of the guest and of 24 of the sheet's atoms about its way.", "cell": [[14.996, 0.0, 0.0], [-7.498, 12.987, 0.0], [0.0, 0.0, 14.0]], "empty": ["B -1.15 3.59 0.00", "N 0.00 2.84 0.00", "B 2.54 -2.80 0.00", "N 2.46 -1.42 0.00", "B 2.79 1.61 0.00", "N 3.77 0.70 0.00", "B 1.15 3.59 0.00", "N 2.49 2.91 0.01", "B 3.69 -0.80 0.00", "N -3.76 -3.61 0.00", "N -5.00 -1.45 0.00", "B -5.03 1.44 0.00", "N -3.77 0.70 0.00", "B -1.27 -5.08 0.00", "B -2.54 -2.80 0.00", "N -1.28 -3.61 0.00", "B -3.69 -0.80 0.00", "N -2.46 -1.42 0.00", "B -2.79 1.61 0.00", "B -3.77 3.64 -0.01", "N -2.49 2.91 -0.01", "B 1.27 -5.08 0.00", "B 0.00 -3.22 0.00", "N 1.28 -3.61 0.00"], "landing_from_above": ["Cr -0.78 -0.44 0.01", "B -1.19 3.56 0.01", "N 0.00 2.81 0.01", "B 2.49 -2.81 0.01", "N 2.44 -1.40 0.01", "B 2.81 1.62 0.00", "N 3.77 0.70 0.00", "B 1.15 3.58 0.00", "N 2.49 2.92 0.00", "B 3.68 -0.79 0.00", "N -3.75 -3.60 0.00", "N -5.00 -1.45 0.00", "B -5.01 1.44 0.00", "N -3.76 0.71 0.00", "B -1.25 -5.06 0.00", "B -2.51 -2.85 0.00", "N -1.26 -3.61 0.00", "B -3.73 -0.75 0.00", "N -2.48 -1.43 0.00", "B -2.58 1.48 0.00", "B -3.75 3.61 0.00", "N -2.49 2.87 0.01", "B 1.25 -5.05 0.00", "B -0.01 -2.98 0.00", "N 1.24 -3.60 0.01"]}, "run_times": ["relaxation with r²SCAN+rVV10 in our DFT code (2 atoms): 4 s on 8 vCPUs (AMD EPYC).", "starting structures, relaxed by the learned potential PET-MAD-S 1.6 (66 atoms): 75 s on 4 vCPUs (AMD EPYC).", "r²SCAN+rVV10 relaxations in our DFT code, with searches for lower electronic states, 24 runs (66 to 67 atoms): 25 to 1,950 s each on 16 vCPUs (AMD EPYC, AMD EPYC 9755, Intel Xeon).", "a search for resting places and paths, by the learned potential PET-MAD-S 1.6 (67 atoms): 163 s on 8 vCPUs (AMD EPYC).", "single points in our DFT code, with searches for lower electronic states, by r²SCAN+rVV10, rev-vdW-DF2, RPBE, 3 runs (1 to 67 atoms): 37 to 182 s each on 16 vCPUs (AMD EPYC).", "HSE06+rVV10 single point in our DFT code, started from r²SCAN+rVV10's, with searches for lower electronic states (67 atoms): 809 s on 16 vCPUs (Intel Xeon).", "HSE06+rVV10 single point in our DFT code, started from r²SCAN+rVV10's, with searches for lower electronic states (1 atoms): 13 s on one H100.", "HSE06+rVV10 single point in our DFT code, started from r²SCAN+rVV10's, with searches for lower electronic states (66 atoms): 21 s on one H200.", "r²SCAN+rVV10 relaxation of the solid metal in our DFT code (2 atoms): 12 s on 8 vCPUs (AMD EPYC)."]}